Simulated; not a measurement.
{"material": "amorphous TiO₂ on InP", "family": "amorphous insulators on silicon, germanium and other cubic channels", "design": {"channel": "InP", "host": "Ti", "guest": null, "share": 0.1, "nitrogen": 0}, "what": "one periodic stack of amorphous TiO₂ and InP(001), with two interfaces", "formula": "In48Ti48O108P40", "method": "A stack is periodic, with two abrupt interfaces on InP(001), and has no native oxide, interlayer, hydrogen or fixed charge. Both of the channel's faces end in In. The insulator has just enough extra anions to take the electrons of the faces' cut bonds. The insulator was melted and quenched between the faces by the learned potential PET-MAD, with every mass set to 25 u, under restraints that keep the channel whole, its back bonds free of anions, the anions apart and the film unpolarised. Then r²SCAN relaxed it for up to about eight steps at one k-point, with the channel's inner planes held, and lined up the two sides by the potentials at their atoms. The insulator's edges are medians over 6 cells of the glass alone, which PET-MAD quenched and r²SCAN relaxed. They are from PBE0 with 1/ε∞ of exact exchange, in one snapshot of PET-MAD's zero-point and 300 K vibrations. The channel's edges are HSE06's at r²SCAN's lattice, with the valence edge raised as spin–orbit coupling raises r²SCAN's. The code is our DFT code, but for the channel's lattice and spin–orbit shift and the glass's ε∞, which are VASP's.", "check_against_measurements": {"summary": "This method failed its check, against internal photoemission from one group on 12 channels and photoemission from seven groups on silicon. Between channels, a change in the insulator's conduction edge over the channel's valence edge was 0.68 eV off (root mean square), where 0.5 was allowed and predicting no change gives 0.70. A change of insulator was 0.69 eV off for electrons, against 0.64, and 0.87 for holes, against 0.92. Without silica, both were about twice as far off as predicting no change. Against internal photoemission, the conduction edges of insulators other than silica lay 0.5 eV too low on silicon, on average, and 0.5 eV too high on germanium. Barriers for holes were 0.7 eV too high on average, and Al₂O₃'s and HfO₂'s on silicon 0.9 to 2.3 eV too high. Nine of the alloy channels weren't compared, SiGe among them. The channel's gap, which the barrier for electrons subtracts, is unchecked, as are the density, the permittivity and the bonds.", "properties": {}}, "caveats": ["The potential feels no long-range field, and it sets where the ions near the interface end up, and so the interface's dipole. Melting eight pairs again in r²SCAN moved their mean barriers by up to 0.7 eV, and the standard errors leave that out.", "A stack has a gap if r²SCAN gives it over 0.3 eV at its one k-point. The others are averaged in, and the mean is unsound if they are the majority.", "By our own rule, a cell is partly crystallised if its cations' strongest Bragg peak is over half a perfect crystal's. Glassy ones have 0.15 to 0.4 of it, and some lie between.", "The hybrid's gaps of these glasses can miss those of real films by about 2 eV either way. Silica's is 9.9 eV against a measured 8.9 (Afanas'ev and Stesmans, 2000)."], "this_stack": {"electron_barrier_ev": 1.338, "hole_barrier_ev": 1.993, "r2scan_gap_at_one_k_point_ev": 1.629}, "mean_of_all_stacks": {"electron_barrier_ev": 1.277, "hole_barrier_ev": 2.055, "percent_with_a_gap": 100.0}, "partly_crystallised": false, "strongest_bragg_peak_of_the_cations": 0.208, "mean_atom_of_the_channel_faces": {"bonds_to_insulator_anions": 2.625, "bonds_to_insulator_cations": 0.375, "bonds_along_the_face": 0.0, "share_with_under_four_bonds": 0.0}, "largest_force_left_ev_angstrom": 0.134, "quench_ps": 14.4, "structure_from_learned_potential": {"lattice_angstrom": [[11.81, 0.0, 0.0], [0.0, 11.81, 0.0], [0.0, 0.0, 31.94]], "sites_fractional": [["In", 0.0047, 0.9825, 0.4611], ["In", 0.2611, 0.2823, 0.4559], ["In", 0.9456, 0.4843, 0.4802], ["In", 0.274, 0.7564, 0.4631], ["In", 0.4762, 0.0062, 0.4669], ["In", 0.7431, 0.2183, 0.4627], ["In", 0.5081, 0.479, 0.4761], ["In", 0.7598, 0.7697, 0.4637], ["P", 0.1127, 0.3972, 0.4193], ["P", 0.3703, 0.1306, 0.4145], ["P", 0.1383, 0.8681, 0.4137], ["P", 0.3829, 0.6078, 0.4205], ["P", 0.6267, 0.3653, 0.4216], ["P", 0.8778, 0.1085, 0.4143], ["P", 0.6204, 0.883, 0.4168], ["P", 0.872, 0.6213, 0.4229], ["In", 0.0023, 0.2527, 0.3728], ["In", 0.2504, 0.0011, 0.3681], ["In", 0.0021, 0.7468, 0.3713], ["In", 0.2494, 0.5035, 0.3712], ["In", 0.5025, 0.2514, 0.3701], ["In", 0.7456, 0.9946, 0.3686], ["In", 0.5001, 0.7455, 0.3732], ["In", 0.7471, 0.4965, 0.3724], ["P", 0.125, 0.125, 0.3235], ["P", 0.375, 0.375, 0.3235], ["P", 0.125, 0.625, 0.3235], ["P", 0.375, 0.875, 0.3235], ["P", 0.625, 0.125, 0.3235], ["P", 0.875, 0.375, 0.3235], ["P", 0.625, 0.625, 0.3235], ["P", 0.875, 0.875, 0.3235], ["In", 0.0, 0.0, 0.2773], ["In", 0.25, 0.25, 0.2773], ["In", 0.0, 0.5, 0.2773], ["In", 0.25, 0.75, 0.2773], ["In", 0.5, 0.0, 0.2773], ["In", 0.75, 0.25, 0.2773], ["In", 0.5, 0.5, 0.2773], ["In", 0.75, 0.75, 0.2773], ["P", 0.125, 0.375, 0.2311], ["P", 0.375, 0.125, 0.2311], ["P", 0.125, 0.875, 0.2311], ["P", 0.375, 0.625, 0.2311], ["P", 0.625, 0.375, 0.2311], ["P", 0.875, 0.125, 0.2311], ["P", 0.625, 0.875, 0.2311], ["P", 0.875, 0.625, 0.2311], ["In", 0.0, 0.25, 0.1849], ["In", 0.25, 0.0, 0.1849], ["In", 0.0, 0.75, 0.1849], ["In", 0.25, 0.5, 0.1849], ["In", 0.5, 0.25, 0.1849], ["In", 0.75, 0.0, 0.1849], ["In", 0.5, 0.75, 0.1849], ["In", 0.75, 0.5, 0.1849], ["P", 0.125, 0.125, 0.1387], ["P", 0.375, 0.375, 0.1387], ["P", 0.125, 0.625, 0.1387], ["P", 0.375, 0.875, 0.1387], ["P", 0.625, 0.125, 0.1387], ["P", 0.875, 0.375, 0.1387], ["P", 0.625, 0.625, 0.1387], ["P", 0.875, 0.875, 0.1387], ["In", 0.9986, 0.004, 0.0907], ["In", 0.2471, 0.2499, 0.091], ["In", 0.9945, 0.5018, 0.0921], ["In", 0.2466, 0.7537, 0.0937], ["In", 0.5043, 0.9945, 0.0921], ["In", 0.7564, 0.2472, 0.0913], ["In", 0.5077, 0.4937, 0.0939], ["In", 0.7477, 0.7502, 0.0891], ["P", 0.1107, 0.3692, 0.0461], ["P", 0.3751, 0.1165, 0.0457], ["P", 0.1244, 0.8772, 0.047], ["P", 0.3775, 0.6209, 0.0542], ["P", 0.6368, 0.3781, 0.0447], ["P", 0.8807, 0.1307, 0.0416], ["P", 0.6195, 0.8721, 0.0408], ["P", 0.8714, 0.6191, 0.0402], ["In", 0.0116, 0.2445, 0.9879], ["In", 0.2684, 0.9776, 0.9977], ["In", 0.0054, 0.7483, 0.9991], ["In", 0.2277, 0.5199, 0.0113], ["In", 0.5174, 0.2331, 0.0073], ["In", 0.7504, 0.0043, 0.9984], ["In", 0.4866, 0.7305, 0.9987], ["In", 0.7714, 0.4749, 0.9898], ["Ti", 0.0372, 0.7948, 0.5314], ["O", 0.1931, 0.9918, 0.8682], ["Ti", 0.2093, 0.2008, 0.6102], ["Ti", 0.2478, 0.1039, 0.7118], ["O", 0.3115, 0.386, 0.8883], ["Ti", 0.7681, 0.7777, 0.8419], ["O", 0.7373, 0.2409, 0.5364], ["O", 0.7766, 0.7381, 0.5891], ["O", 0.1901, 0.5312, 0.5752], ["Ti", 0.7718, 0.4292, 0.6588], ["O", 0.1549, 0.6635, 0.9837], ["Ti", 0.5913, 0.5922, 0.7972], ["Ti", 0.0214, 0.6307, 0.8868], ["O", 0.4791, 0.3235, 0.9541], ["Ti", 0.947, 0.8647, 0.919], ["O", 0.9635, 0.4011, 0.7913], ["O", 0.7707, 0.0083, 0.5694], ["O", 0.0975, 0.3193, 0.6218], ["O", 0.0011, 0.202, 0.6922], ["O", 0.6689, 0.8337, 0.5149], ["O", 0.1277, 0.1871, 0.49], ["O", 0.6584, 0.736, 0.8764], ["O", 0.6224, 0.5244, 0.848], ["Ti", 0.6477, 0.1095, 0.5476], ["O", 0.9666, 0.2107, 0.5741], ["Ti", 0.6303, 0.6024, 0.9098], ["O", 0.0884, 0.9119, 0.6578], ["O", 0.61, 0.4361, 0.7762], ["Ti", 0.8657, 0.2711, 0.8089], ["O", 0.7792, 0.8023, 0.7183], ["Ti", 0.3981, 0.29, 0.5537], ["O", 0.6687, 0.3626, 0.6969], ["O", 0.8764, 0.6592, 0.8517], ["O", 0.8072, 0.4177, 0.8366], ["O", 0.9346, 0.0829, 0.6342], ["Ti", 0.6166, 0.1794, 0.9154], ["O", 0.6115, 0.6626, 0.9613], ["O", 0.5154, 0.503, 0.6603], ["Ti", 0.6735, 0.8465, 0.5705], ["O", 0.9322, 0.8374, 0.4896], ["Ti", 0.6729, 0.2432, 0.7445], ["O", 0.5245, 0.2076, 0.7363], ["O", 0.2529, 0.803, 0.8106], ["O", 0.28, 0.4407, 0.6693], ["O", 0.0534, 0.5723, 0.8232], ["O", 0.8318, 0.2947, 0.7479], ["Ti", 0.8574, 0.0698, 0.8693], ["O", 0.9758, 0.4672, 0.897], ["Ti", 0.2685, 0.704, 0.9421], ["Ti", 0.3832, 0.5016, 0.6329], ["Ti", 0.3249, 0.3199, 0.8358], ["O", 0.9574, 0.6693, 0.5442], ["Ti", 0.8463, 0.3769, 0.9007], ["O", 0.5323, 0.0601, 0.6568], ["O", 0.4892, 0.1248, 0.8957], ["O", 0.9086, 0.9994, 0.7253], ["O", 0.4147, 0.4633, 0.7338], ["O", 0.1183, 0.0433, 0.7343], ["O", 0.7032, 0.0982, 0.7291], ["O", 0.2792, 0.2467, 0.7256], ["O", 0.1467, 0.9526, 0.5054], ["O", 0.8625, 0.3371, 0.9582], ["O", 0.1803, 0.794, 0.5834], ["O", 0.7745, 0.5705, 0.6815], ["Ti", 0.4557, 0.0564, 0.6091], ["Ti", 0.6263, 0.3701, 0.8341], ["Ti", 0.555, 0.4767, 0.7156], ["O", 0.6225, 0.0902, 0.4923], ["Ti", 0.8903, 0.5488, 0.8081], ["Ti", 0.3833, 0.7852, 0.8402], ["O", 0.5659, 0.9828, 0.5758], ["O", 0.8986, 0.3077, 0.4786], ["O", 0.6731, 0.3097, 0.8899], ["O", 0.0828, 0.2827, 0.9291], ["Ti", 0.1448, 0.4041, 0.9079], ["O", 0.3864, 0.3462, 0.4976], ["O", 0.3592, 0.0841, 0.5141], ["O", 0.4215, 0.9328, 0.8518], ["O", 0.3121, 0.1691, 0.8413], ["Ti", 0.9906, 0.236, 0.5165], ["O", 0.8684, 0.8988, 0.9661], ["Ti", 0.8428, 0.6018, 0.5766], ["O", 0.1621, 0.0664, 0.5804], ["O", 0.6996, 0.2448, 0.8042], ["O", 0.5826, 0.4138, 0.5335], ["O", 0.7513, 0.5048, 0.9248], ["O", 0.2726, 0.4108, 0.79], ["O", 0.8463, 0.8924, 0.8736], ["Ti", 0.3944, 0.4382, 0.9339], ["Ti", 0.7354, 0.9332, 0.7456], ["O", 0.3739, 0.0261, 0.7194], ["O", 0.4015, 0.4081, 0.587], ["O", 0.863, 0.0928, 0.8114], ["O", 0.2412, 0.2547, 0.5553], ["O", 0.6044, 0.6176, 0.7343], ["O", 0.9528, 0.7075, 0.9337], ["Ti", 0.019, 0.0332, 0.6827], ["O", 0.335, 0.9564, 0.6147], ["O", 0.3425, 0.821, 0.9742], ["Ti", 0.9784, 0.3232, 0.729], ["Ti", 0.3563, 0.0537, 0.8773], ["O", 0.8855, 0.2367, 0.8698], ["O", 0.1408, 0.3576, 0.8485], ["O", 0.1137, 0.0944, 0.9786], ["Ti", 0.1385, 0.8759, 0.837], ["O", 0.9381, 0.0853, 0.5139], ["Ti", 0.9851, 0.0544, 0.7722], ["O", 0.2425, 0.4197, 0.9578], ["O", 0.5227, 0.1876, 0.5689], ["O", 0.4216, 0.846, 0.4876], ["Ti", 0.5281, 0.0599, 0.7145], ["Ti", 0.9207, 0.0438, 0.573], ["O", 0.034, 0.3993, 0.5303], ["Ti", 0.1159, 0.4411, 0.802], ["O", 0.3778, 0.6528, 0.5272], ["O", 0.9993, 0.9141, 0.5729], ["O", 0.0578, 0.7845, 0.8714], ["O", 0.6368, 0.134, 0.9724], ["O", 0.4997, 0.5244, 0.9083], ["O", 0.807, 0.5018, 0.5293], ["O", 0.9167, 0.3845, 0.6777], ["O", 0.3481, 0.6433, 0.614], ["O", 0.1139, 0.4155, 0.7377], ["O", 0.8018, 0.2945, 0.6213], ["Ti", 0.5092, 0.7374, 0.5184], ["Ti", 0.2735, 0.3977, 0.7252], ["O", 0.5895, 0.6378, 0.4876], ["O", 0.3627, 0.5966, 0.96], ["Ti", 0.7658, 0.6554, 0.7294], ["O", 0.1567, 0.5836, 0.9055], ["O", 0.5489, 0.7598, 0.5736], ["O", 0.5855, 0.9261, 0.735], ["O", 0.955, 0.5188, 0.605], ["O", 0.7426, 0.8853, 0.7988], ["O", 0.7266, 0.0822, 0.8962], ["O", 0.1798, 0.1067, 0.6591], ["O", 0.8947, 0.5895, 0.7541], ["O", 0.3585, 0.1917, 0.6172], ["O", 0.3268, 0.7387, 0.8896], ["Ti", 0.0727, 0.4417, 0.5837], ["Ti", 0.2646, 0.6643, 0.5668], ["Ti", 0.7139, 0.3937, 0.5562], ["O", 0.0111, 0.2095, 0.7771], ["O", 0.4781, 0.3322, 0.8344], ["Ti", 0.181, 0.9269, 0.6116], ["O", 0.7343, 0.6585, 0.7951], ["O", 0.1031, 0.8865, 0.9427], ["O", 0.2931, 0.044, 0.9332], ["O", 0.0338, 0.9388, 0.8034], ["Ti", 0.9413, 0.2505, 0.6362], ["O", 0.161, 0.7135, 0.5105], ["Ti", 0.2119, 0.0809, 0.5232], ["O", 0.9802, 0.0358, 0.9034], ["O", 0.4774, 0.6867, 0.812], ["O", 0.729, 0.4913, 0.6035], ["Ti", 0.1301, 0.0316, 0.9267]]}, "structure_after_r2scan": {"lattice_angstrom": [[11.81, 0.0, 0.0], [0.0, 11.81, 0.0], [0.0, 0.0, 31.94]], "sites_fractional": [["In", 0.995, 0.9894, 0.4599], ["In", 0.2541, 0.2815, 0.4554], ["In", 0.9463, 0.4849, 0.4799], ["In", 0.2639, 0.7619, 0.4626], ["In", 0.4791, 0.0036, 0.4648], ["In", 0.7403, 0.2238, 0.4633], ["In", 0.4984, 0.4913, 0.4712], ["In", 0.7363, 0.756, 0.4629], ["P", 0.1073, 0.3982, 0.4192], ["P", 0.3696, 0.1337, 0.4146], ["P", 0.1327, 0.8747, 0.4135], ["P", 0.3741, 0.6145, 0.4195], ["P", 0.624, 0.3698, 0.4215], ["P", 0.8717, 0.115, 0.4138], ["P", 0.6165, 0.8833, 0.4155], ["P", 0.8688, 0.6218, 0.4236], ["In", 0.0019, 0.2532, 0.3721], ["In", 0.2517, 0.0026, 0.3682], ["In", 0.0005, 0.7466, 0.3719], ["In", 0.2468, 0.5006, 0.3706], ["In", 0.5023, 0.2521, 0.37], ["In", 0.7454, 0.9947, 0.3682], ["In", 0.4966, 0.7456, 0.372], ["In", 0.7479, 0.4964, 0.3725], ["P", 0.125, 0.125, 0.3235], ["P", 0.375, 0.375, 0.3235], ["P", 0.125, 0.625, 0.3235], ["P", 0.375, 0.875, 0.3235], ["P", 0.625, 0.125, 0.3235], ["P", 0.875, 0.375, 0.3235], ["P", 0.625, 0.625, 0.3235], ["P", 0.875, 0.875, 0.3235], ["In", 0.0, 0.0, 0.2773], ["In", 0.25, 0.25, 0.2773], ["In", 0.0, 0.5, 0.2773], ["In", 0.25, 0.75, 0.2773], ["In", 0.5, 0.0, 0.2773], ["In", 0.75, 0.25, 0.2773], ["In", 0.5, 0.5, 0.2773], ["In", 0.75, 0.75, 0.2773], ["P", 0.125, 0.375, 0.2311], ["P", 0.375, 0.125, 0.2311], ["P", 0.125, 0.875, 0.2311], ["P", 0.375, 0.625, 0.2311], ["P", 0.625, 0.375, 0.2311], ["P", 0.875, 0.125, 0.2311], ["P", 0.625, 0.875, 0.2311], ["P", 0.875, 0.625, 0.2311], ["In", 0.0, 0.25, 0.1849], ["In", 0.25, 0.0, 0.1849], ["In", 0.0, 0.75, 0.1849], ["In", 0.25, 0.5, 0.1849], ["In", 0.5, 0.25, 0.1849], ["In", 0.75, 0.0, 0.1849], ["In", 0.5, 0.75, 0.1849], ["In", 0.75, 0.5, 0.1849], ["P", 0.125, 0.125, 0.1387], ["P", 0.375, 0.375, 0.1387], ["P", 0.125, 0.625, 0.1387], ["P", 0.375, 0.875, 0.1387], ["P", 0.625, 0.125, 0.1387], ["P", 0.875, 0.375, 0.1387], ["P", 0.625, 0.625, 0.1387], ["P", 0.875, 0.875, 0.1387], ["In", 0.9979, 0.0049, 0.0904], ["In", 0.2472, 0.2499, 0.0911], ["In", 0.9946, 0.5021, 0.092], ["In", 0.2465, 0.7543, 0.0934], ["In", 0.503, 0.9966, 0.092], ["In", 0.7557, 0.2486, 0.0909], ["In", 0.5071, 0.495, 0.0939], ["In", 0.7477, 0.7509, 0.0891], ["P", 0.1132, 0.3717, 0.046], ["P", 0.374, 0.1178, 0.0451], ["P", 0.1258, 0.8796, 0.0463], ["P", 0.3815, 0.6256, 0.0535], ["P", 0.6368, 0.3817, 0.044], ["P", 0.8826, 0.1346, 0.0411], ["P", 0.6213, 0.8763, 0.0409], ["P", 0.873, 0.6211, 0.04], ["In", 0.014, 0.251, 0.988], ["In", 0.2672, 0.9799, 0.9962], ["In", 0.0118, 0.7468, 0.9992], ["In", 0.2339, 0.5211, 0.0116], ["In", 0.5181, 0.2342, 0.0076], ["In", 0.7491, 0.0113, 0.9984], ["In", 0.4894, 0.7385, 0.9981], ["In", 0.7729, 0.4783, 0.9901], ["Ti", 0.0252, 0.807, 0.5279], ["O", 0.1945, 0.0029, 0.868], ["Ti", 0.2203, 0.207, 0.6099], ["Ti", 0.252, 0.112, 0.709], ["O", 0.319, 0.396, 0.8879], ["Ti", 0.7765, 0.7875, 0.8412], ["O", 0.727, 0.2548, 0.5394], ["O", 0.7624, 0.7392, 0.5865], ["O", 0.1734, 0.5549, 0.5784], ["Ti", 0.7777, 0.4274, 0.6588], ["O", 0.162, 0.6651, 0.9835], ["Ti", 0.5966, 0.6053, 0.797], ["Ti", 0.0261, 0.6393, 0.8874], ["O", 0.4896, 0.3183, 0.9515], ["Ti", 0.95, 0.8767, 0.9202], ["O", 0.9698, 0.4082, 0.7925], ["O", 0.7611, 0.0194, 0.5694], ["O", 0.1054, 0.3252, 0.6194], ["O", 0.0043, 0.2053, 0.6927], ["O", 0.6624, 0.8435, 0.5145], ["O", 0.1291, 0.1915, 0.494], ["O", 0.6666, 0.7471, 0.875], ["O", 0.6262, 0.5378, 0.848], ["Ti", 0.6366, 0.1206, 0.5488], ["O", 0.9687, 0.2107, 0.5751], ["Ti", 0.6383, 0.6121, 0.9094], ["O", 0.0918, 0.9085, 0.6603], ["O", 0.6211, 0.4487, 0.7768], ["Ti", 0.8716, 0.2788, 0.8091], ["O", 0.7837, 0.8073, 0.7168], ["Ti", 0.4119, 0.3224, 0.5501], ["O", 0.6698, 0.3663, 0.6966], ["O", 0.8826, 0.6685, 0.8514], ["O", 0.8113, 0.4293, 0.8362], ["O", 0.9391, 0.0795, 0.6343], ["Ti", 0.6162, 0.1948, 0.9162], ["O", 0.6142, 0.6782, 0.9589], ["O", 0.5154, 0.5204, 0.6605], ["Ti", 0.6648, 0.8565, 0.5697], ["O", 0.927, 0.8375, 0.4858], ["Ti", 0.6793, 0.2508, 0.7458], ["O", 0.5298, 0.213, 0.7416], ["O", 0.2578, 0.8159, 0.8095], ["O", 0.2757, 0.4706, 0.6731], ["O", 0.0585, 0.5803, 0.8228], ["O", 0.8365, 0.307, 0.7484], ["Ti", 0.8588, 0.0789, 0.8697], ["O", 0.9797, 0.4772, 0.8966], ["Ti", 0.2749, 0.7036, 0.9416], ["Ti", 0.3796, 0.5203, 0.6352], ["Ti", 0.332, 0.3285, 0.8356], ["O", 0.95, 0.6719, 0.5425], ["Ti", 0.851, 0.3849, 0.9011], ["O", 0.5514, 0.0807, 0.6602], ["O", 0.4939, 0.1344, 0.8944], ["O", 0.9141, 0.0027, 0.7264], ["O", 0.4281, 0.4558, 0.7338], ["O", 0.1256, 0.0514, 0.7342], ["O", 0.7116, 0.1075, 0.7298], ["O", 0.2777, 0.2574, 0.7205], ["O", 0.1281, 0.9558, 0.5064], ["O", 0.8648, 0.3431, 0.958], ["O", 0.1984, 0.8187, 0.5859], ["O", 0.7694, 0.57, 0.6814], ["Ti", 0.461, 0.0762, 0.6163], ["Ti", 0.6328, 0.3834, 0.8339], ["Ti", 0.5635, 0.4861, 0.714], ["O", 0.6162, 0.1018, 0.4932], ["Ti", 0.8946, 0.555, 0.8084], ["Ti", 0.3858, 0.7946, 0.84], ["O", 0.5592, 0.9997, 0.5778], ["O", 0.8938, 0.3112, 0.481], ["O", 0.6787, 0.3224, 0.8899], ["O", 0.0864, 0.2927, 0.9292], ["Ti", 0.153, 0.4121, 0.9081], ["O", 0.3742, 0.363, 0.4942], ["O", 0.3532, 0.0592, 0.5095], ["O", 0.4252, 0.9409, 0.8529], ["O", 0.3167, 0.1787, 0.8413], ["Ti", 0.9889, 0.2386, 0.5181], ["O", 0.8659, 0.909, 0.9648], ["Ti", 0.8388, 0.6087, 0.5739], ["O", 0.1748, 0.063, 0.5821], ["O", 0.7062, 0.254, 0.8051], ["O", 0.557, 0.4201, 0.5322], ["O", 0.7586, 0.517, 0.9254], ["O", 0.2785, 0.4196, 0.7897], ["O", 0.8536, 0.9044, 0.8731], ["Ti", 0.4047, 0.439, 0.9339], ["Ti", 0.7439, 0.9404, 0.7446], ["O", 0.379, 0.0376, 0.7188], ["O", 0.3839, 0.4216, 0.59], ["O", 0.8714, 0.1044, 0.8118], ["O", 0.2721, 0.2398, 0.5563], ["O", 0.6071, 0.6286, 0.7345], ["O", 0.9593, 0.7171, 0.9341], ["Ti", 0.0236, 0.0317, 0.6822], ["O", 0.3534, 0.9671, 0.6266], ["O", 0.3438, 0.8247, 0.9728], ["Ti", 0.9847, 0.3302, 0.7293], ["Ti", 0.3605, 0.0625, 0.8777], ["O", 0.8904, 0.2489, 0.8696], ["O", 0.1482, 0.3655, 0.8489], ["O", 0.1208, 0.1052, 0.9785], ["Ti", 0.1434, 0.885, 0.8371], ["O", 0.9289, 0.0922, 0.5139], ["Ti", 0.9924, 0.0618, 0.7719], ["O", 0.2527, 0.4216, 0.958], ["O", 0.511, 0.204, 0.5704], ["O", 0.4188, 0.8418, 0.4849], ["Ti", 0.5347, 0.0698, 0.7177], ["Ti", 0.9122, 0.0473, 0.5731], ["O", 0.0329, 0.4048, 0.5323], ["Ti", 0.1208, 0.4485, 0.8026], ["O", 0.3745, 0.6534, 0.5283], ["O", 0.9772, 0.9118, 0.5694], ["O", 0.0665, 0.7901, 0.8714], ["O", 0.638, 0.1394, 0.9722], ["O", 0.5137, 0.5223, 0.9105], ["O", 0.7956, 0.5093, 0.5274], ["O", 0.9255, 0.3919, 0.6778], ["O", 0.3455, 0.6581, 0.6145], ["O", 0.1177, 0.423, 0.7388], ["O", 0.806, 0.2818, 0.6288], ["Ti", 0.5003, 0.7409, 0.5184], ["Ti", 0.2788, 0.408, 0.7261], ["O", 0.5909, 0.645, 0.487], ["O", 0.3712, 0.5993, 0.9589], ["Ti", 0.7679, 0.6607, 0.7287], ["O", 0.1618, 0.5883, 0.9061], ["O", 0.5349, 0.7784, 0.5729], ["O", 0.5918, 0.9347, 0.7367], ["O", 0.9405, 0.5211, 0.6057], ["O", 0.7559, 0.8967, 0.7974], ["O", 0.7294, 0.0976, 0.8964], ["O", 0.174, 0.1014, 0.6575], ["O", 0.8937, 0.59, 0.7537], ["O", 0.3565, 0.1986, 0.6319], ["O", 0.3299, 0.7433, 0.8884], ["Ti", 0.0664, 0.4531, 0.5857], ["Ti", 0.2596, 0.6804, 0.5675], ["Ti", 0.6981, 0.4062, 0.553], ["O", 0.0163, 0.2184, 0.7764], ["O", 0.4846, 0.3425, 0.8343], ["Ti", 0.2022, 0.9399, 0.6196], ["O", 0.7387, 0.6723, 0.7944], ["O", 0.104, 0.9007, 0.9428], ["O", 0.2972, 0.0521, 0.9328], ["O", 0.037, 0.9449, 0.8034], ["Ti", 0.9481, 0.2487, 0.6379], ["O", 0.1598, 0.7256, 0.5136], ["Ti", 0.2129, 0.0752, 0.524], ["O", 0.9814, 0.0504, 0.9046], ["O", 0.4802, 0.6978, 0.8112], ["O", 0.7205, 0.4778, 0.6029], ["Ti", 0.132, 0.045, 0.9262]]}, "definitions": "The barrier for holes is the channel's valence edge less the insulator's, and that for electrons is the insulator's conduction edge less the channel's. By our own rule, the glass's valence edge passes over one filled level for every 20 anions, which in oxides usually puts it 0.2 to 0.7 eV under the highest, and with nitrogen can put it further. Its conduction edge passes over up to as many empty levels that are spread over fewer than ten atoms.", "run_times": ["r²SCAN and HSE06 on the channel's crystal in our DFT code (8 atoms): 28 s on 16 vCPUs (AMD EPYC).", "melt, quench and vibrations of the glass with PET-MAD, 6 runs (105 atoms): 1,273 to 3,228 s each on 4 vCPUs (AMD EPYC, Intel Xeon).", "r²SCAN relaxation of the glass in our DFT code, 6 runs (105 atoms): 143 to 1,404 s each on 16 vCPUs (AMD EPYC, Intel Xeon).", "levels of the glass in our DFT code, once with HSE06 and twice with dielectric-dependent PBE0, 6 runs (105 atoms): 282 to 732 s each on 16 vCPUs (AMD EPYC).", "melt and quench of the insulator on the channel with PET-MAD, 10 runs (244 atoms): 1,035 to 1,483 s each on 16 vCPUs (AMD EPYC).", "r²SCAN relaxation of the stack in our DFT code, 10 runs (244 atoms): 251 to 513 s each on 16 vCPUs (AMD EPYC, Intel Xeon)."]}